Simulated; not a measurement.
{"formula": "InP", "space_group": "P6_3mc", "property": "a calculation that gave no result", "of": {"calculation": "a search for hops corrected by DFT", "settings": {"ion": "P", "by": "interstitial", "charge": 0, "directions": 1}}, "method": {"name": "a search for hops corrected by DFT, for the crystal as relaxed in r²SCAN+rVV10", "program": "UPET 0.3.1, and the DFT code"}, "notes": ["The remaining notes are on the crystal's structure and ground state.", "The gap in r²SCAN+rVV10 is typically 20 to 30% too narrow, by our tests."], "structure": {"cell": {"a": 4.155, "c": 6.82}, "sites": [["In", "2b", "1/3", "2/3", 0], ["P", "2b", "1/3", "2/3", 0.3745]], "relaxed_in": "r²SCAN+rVV10", "starting_structure": "a calculated one from the Open Quantum Materials Database"}, "ground_state": {"method": "r²SCAN+rVV10", "program": "dft", "energy_above_hull_meV_per_atom": 0, "magnetic_order": "none"}, "notes_on_the_results": {"notes": ["No barrier is given for interstitial P in a neutral cell, since DFT didn't settle the saddle in 10 steps from the learned potential's structure. The search ran in the learned potential PET-MAD, in a supercell of 48 atoms that repeats every 10.8 Å, with the crystal's lattice held. The supercell is neutral, but its interstitial may pass charge to the crystal's bands, and a real one may be charged. As the potential relaxes it in this supercell, without DFT, the interstitial can rest in several forms. Form A is a pair of P atoms 2.15 Å apart that share one P site. Form B, which is 0.33 eV higher, is at (0.06, 0.31, 0.11), with 1 In at 2.42 Å and 2 P at 2.24 Å (1 atom of In has moved 1.1 Å). Form C, which is 0.34 eV higher, is a pair of P atoms 2.13 Å apart that share one P site. In r²SCAN+rVV10, form A is the lowest, and form B is 0.22 eV higher. As DFT relaxed form B, an atom moved 0.8 Å, so its energy may be another form's. Energies are counted from the interstitial's lowest form, and the potential's values, in the same supercell, are in brackets. Those values, all of the potential's other figures below and the lengths of the hops come from structures that the potential relaxed and DFT didn't. The interstitial's hops calculated in r²SCAN+rVV10 are one from form A to form A, of 1.84 Å along a, with its saddle at 0.33 eV (0.40); one from form A to form B, in which 2 atoms move together, by 2.39 and 1.20 Å, at 0.88 eV (0.60); one from form B to form B, of 1.81 Å along a, at 2.47 eV (0.57). DFT's steps broke off before they had settled the saddle at 2.47 eV and the saddle at 0.88 eV, so each of those energies is only the last step's, and is no result. The potential's own energies, on structures that it relaxed and DFT didn't, give 0.60 eV in this supercell. DFT has no energy for the saddle that limits the path, so none of its figures counts as a value. The potential's own figures are also in doubt, since the interstitial's forms shift against each other by 0.18 eV between supercells of 48 and 192 atoms. Within one search, any second potential only recalculates the energies, with no atom moved, and its figures aren't given here."]}, "run_times": {"this_calculation": ["The learned potential PET-MAD, relaxations and nudged elastic bands for an interstitial's hops, then single points of the smaller cell in PET-OMat (49 atoms, at least 17 paths, minima and saddles relaxed again with 193 atoms): 1.8 h on 16 vCPUs (AMD EPYC).", "The learned potential PET-MAD, finite-difference Hessian to precondition DFT's steps, 5 runs (49 atoms): 40 to 42 s each on 4 vCPUs (AMD EPYC), summing to 3.4 min.", "r²SCAN+rVV10 single point, 36 runs (49 atoms, 1 k-point, spin-polarised): 10 to 16 s each on 16 vCPUs (AMD EPYC), summing to 7.4 min.", "Together these used 32 vCPU-hours."]}}